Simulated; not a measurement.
{"formula": "BaV2O6·H2O", "space_group": "P2_12_12_1", "property": "the elastic constants, and the bulk, shear and Young's moduli", "method": {"name": "small strains, starting from the crystal as relaxed in rVV10", "program": "VASP 6.6.1", "run_in": "rVV10", "as_run": ["VASP strained the relaxed crystal, in rVV10."], "by_quantity": ["bulk modulus: rVV10, Hill's mean"], "in_general": "The cell is strained slightly along each independent direction, its atoms are relaxed, and the elastic constants are read from the stresses, in the ground state's own method and magnetic order. The moduli are Hill's means for a dense polycrystal at 0 K. They say how a perfect crystal gives at first, and nothing of when it yields or breaks. Our DFT code, VASP or ABINIT gives the forces and stresses, and our own scripts fit the constants to them. Outside our DFT code they also relax the atoms, and they correct VASP's stress for its cutoff."}, "notes": ["VASP strained the relaxed crystal, in rVV10."], "structure": {"cell": {"a": 7.41, "b": 9.049, "c": 9.791}, "sites": [["Ba", "4a", 0.2351, 0.102, 0.4728], ["V", "4a", 0.0309, 0.7704, 0.6772], ["V", "4a", 0.2198, 0.4953, 0.4912], ["O", "4a", 0.0063, 0.2356, 0.658], ["O", "4a", 0.0509, 0.5939, 0.5904], ["O", "4a", 0.1005, 0.3782, 0.3932], ["O", "4a", 0.0998, 0.857, 0.3392], ["O", "4a", 0.1423, 0.6047, 0.0875], ["O", "4a", 0.1596, 0.3746, 0.8868], ["O", "4a", 0.2168, 0.8737, 0.6703], ["H", "4a", 0.0126, 0.8686, 0.2633], ["H", "4a", 0.1512, 0.758, 0.3287]], "relaxed_in": "rVV10", "starting_structure": "one from the Crystallography Open Database (Avtamonova et al., Izvestiya Akademii Nauk SSSR, Neorganicheskie Materialy, 1988), to which we added H by geometry"}, "values": {"bulk_modulus_in_GPa": 36, "shear_modulus_in_GPa": 18, "Young's_modulus_in_GPa": 45}, "notes_on_the_results": {"notes": ["Elastic constants in GPa (atoms relaxed under strains of about 1%, x along a and y in the plane of a and b): C₁₁ = 65.0, C₁₂ = 33.2, C₁₃ = 26.8, C₂₂ = 80.4, C₂₃ = 27.3, C₃₃ = 35.1, C₄₄ = 15.8, C₅₅ = 21.0, C₆₆ = 26.2.", "A polycrystal, by Hill's mean: bulk modulus 36.3 GPa, shear modulus 17.6 GPa, Young's modulus 45.3 GPa, Poisson's ratio 0.29."]}, "run_times": {"this_calculation": ["The learned potential PET-OMat, finite-difference Hessian to precondition DFT's relaxation, 7 runs (48 atoms): 17 to 42 s each on 4 vCPUs (AMD EPYC), summing to 4.4 min.", "VASP, rVV10 relaxation in a fixed cell for the elastic constants, 7 runs (48 atoms, 36 k-points): from 11 min (2 steps) to 57 min (11 steps) on 32 vCPUs, summing to 4.6 h.", "Together these used 148 vCPU-hours."]}}